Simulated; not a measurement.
{"formula": "CH10BN3", "space_group": "I4_1/amd", "property": "spin–orbit splittings at the band edges", "method": {"name": "r²SCAN with spin–orbit coupling", "program": "dft", "known_error": "In our tests on 11 semiconductors with no atom heavier than tellurium, r²SCAN's split-off energies were typically 5% under the measured ones (in Carrier and Wei, arXiv:cond-mat/0403409), while its gaps are usually too narrow, and its spin splittings have had only one test against measurement (Sakano et al., arXiv:1205.3005)."}, "notes": ["The bands, and so the gap, were made self-consistent with spin–orbit coupling, with no atom moved.", "The crystal has an inversion, which with time reversal keeps every level twofold, so no band's spins are split.", "Coordinates of k are in the reciprocal axes of the conventional cell.", "The remaining notes are on the crystal's structure and ground state.", "In a crystal of molecules, the gap in r²SCAN+rVV10 was typically 35 to 45% narrower than by G₀W₀ in our tests."], "structure": {"origin_choice": 2, "cell": {"a": 6.504, "c": 23.873}, "sites": [["C", "8e", 0, 0.25, 0.0038], ["H", "16h", 0, 0.0603, 0.2597], ["H", "16h", 0, 0.0726, 0.6762], ["H", "16h", 0, 0.0986, 0.1363], ["H", "16h", 0, 0.1143, 0.8229], ["H", "16h", 0, 0.0946, 0.5542], ["B", "8e", 0, 0.25, 0.1669], ["N", "8e", 0, 0.25, 0.8018], ["N", "16h", 0, 0.0726, 0.7185]], "relaxed_in": "r²SCAN+rVV10", "starting_structure": "a measured one from the Crystallography Open Database"}, "values": {"r²SCAN_gap_without_the_coupling_eV": 5.78, "r²SCAN_gap_with_the_coupling_eV": 5.78, "valence_top_at": "Γ", "conduction_bottom_at": "near k = (0.5, 0, 0)", "valence_spin_splitting_meV": 0, "valence_spin_splitting_coefficient_α_eV_Å": 0, "conduction_spin_splitting_meV": 0, "conduction_spin_splitting_coefficient_α_eV_Å": 0}, "ground_state": {"method": "r²SCAN+rVV10", "program": "dft", "energy_above_hull_meV_per_atom": 251, "magnetic_order": "none"}, "notes_on_the_results": {"notes": ["Without the coupling, neither edge is a threefold level that lies clear of the other bands, so no split-off energy is given.", "The remaining notes are on the crystal's structure and ground state.", "Its volume ends 8% smaller than in the measured structure from which it began. The calculation leaves out thermal and zero-point expansion."]}, "run_times": {"this_property": ["r²SCAN single point (60 atoms, 25 k-points): 10 s on 4 vCPUs (AMD EPYC).", "r²SCAN single point (60 atoms, 72 k-points): 8 s on 16 vCPUs (AMD EPYC).", "r²SCAN single point with band energies, 3 runs (60 atoms, 25 k-points): from 5 s (bands at 10 k-points) to 8 s (bands at 26 k-points) on 16 vCPUs (AMD EPYC), summing to 19 s.", "r²SCAN+SOC single point with band energies (60 atoms, 25 k-points, with a search for the band edges over many further k-points): 23 s on 16 vCPUs (AMD EPYC).", "Together these used 14 vCPU-minutes."]}}